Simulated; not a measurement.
{"material": "Al8Mo3", "space_group": "C2/m (12)", "method": "Plane-wave PAW DFT in our DFT code, on a perfect, fully ordered crystal, which may really be disordered, or stable only at another pressure or temperature. The main method, r²SCAN, relaxed it at 0 K within its space group, and searched its primitive cell for a lower electronic or magnetic state. Its Fermi surface is in r²SCAN, PBEsol, LAK (the meta-GGA of Lebeda, Aschebrock and Kümmel), HSE06 and r²SCAN with spin–orbit coupling, all from that structure and any moments, with no further search. Spin–orbit coupling is left out unless it's named. The interpolated bands were cut into sheets at a row of energies, for a thermal mean at 295 K, and Chambers's formula was summed over the electrons' semiclassical orbits on them, without magnetic breakdown. Except in any section on phonons, the scattering isn't calculated. Every state is assumed to have either the same mean free path λ or the same relaxation time, whose size then cancels from the weak-field Hall coefficient.", "definitions": "The Hall tensor R is that of E = (R B) × J, and is negative for electrons. Its mean is a third of its trace. The Hall density is 1/|eR|, from that mean, and counts the carriers only for a single round pocket. ρλ is the resistivity times an equal path, and its mean is that of the mean conductivity. The Hall mobility is the size of the mean R over the mean resistivity, so in an anisotropic metal it mixes directions. It's left out where the anisotropy is extreme, or puts it above the mobility for every choice of axes. The ballistic conductance is per area of the named plane. x lies along a, y in the plane of a and b, and z at right angles to both.", "tests": "Our tests, as shares of a Hall tensor's largest component (or of 0.5e-10 m³/C, if that is more), for assumed scattering: in the main method, finer meshes and sheets moved about 4,000 metals' tensors at 0 K by a median 0.3%, about one in 100 by over 10%, and the worst by 56%. Our own sum over the triangles stands in for the orbits where the usual sheets failed, where ρλ differs over tenfold between directions, or where the tensors at 0 and 295 K lie very far apart. In PBEsol, VASP with BoltzTraP2 repeated 131 cells of up to 8 atoms within a median 2.5% for equal paths and 5% for equal times, though a tenth were over about 20% off, and the worst 73%. The finer settings moved the mean transverse magnetoresistance at 100 T nm by a median 0.3% of itself and up to 20%, where it's over 0.001%. HSE06's k-mesh is twice as coarse as the others', and neither it nor the phonons' meshes were tested.", "lab_check": "Our Hall coefficients missed their lab check, which was fixed beforehand for equal paths. In 15 nonmagnetic compounds at room temperature, two of them silicides and none an aluminide, the main method's differed from the measured ones by a median 59%, with one sign wrong, and 5 of 14 elements' signs were wrong too. For equal times the compounds' differed by 57%, with no sign wrong. With the phonons' own scattering they differed by 39%, with no sign wrong, in the 14 that gave a value. Most of the measurements are of films or were read off figures, and three doubtful ones were left out. Other studies of three of our worst misses, which we looked for only afterwards, differ from those used by up to tenfold and lie nearer to ours, so these figures may overstate our errors up to twofold.", "series": ["The Al–Mo system: Hall coefficients"], "doubts": ["Some of these results are doubtful; see the notes after them."], "with_the_phonons'_scattering": "Its phonons weren't calculated, so its stability is unchecked too.", "Hall_coefficient_at_295_K_for_assumed_scattering_1e-10_m3_C": {"r²SCAN": {"equal_mean_free_paths": {"xx": -164.0, "xz": 120.0, "yy": -253.0, "zx": 92.4, "zz": 27.6, "mean": -130.0}, "equal_relaxation_times": {"xx": -724.0, "xz": -14.5, "yy": -913.0, "zx": -58.6, "zz": -453.0, "mean": -696.0}}, "PBEsol": {"equal_mean_free_paths": {"xx": -76.4, "xz": 102.0, "yy": -168.0, "zx": 73.8, "zz": 40.0, "mean": -68.2}, "equal_relaxation_times": {"xx": -404.0, "xz": 8.48, "yy": -677.0, "zx": -8.3, "zz": -292.0, "mean": -458.0}}, "LAK": {"equal_mean_free_paths": {"xx": -247.0, "xz": 158.0, "yy": -305.0, "zx": 123.0, "zz": -7.49, "mean": -186.0}, "equal_relaxation_times": {"xx": -968.0, "xz": 37.7, "yy": -976.0, "zx": -15.5, "zz": -687.0, "mean": -877.0}}, "r²SCAN with spin–orbit coupling": {"equal_mean_free_paths": {"xx": -167.0, "xz": 124.0, "yy": -250.0, "zx": 96.0, "zz": 24.5, "mean": -131.0}, "equal_relaxation_times": {"xx": -738.0, "xz": 1.58, "yy": -920.0, "zx": -41.5, "zz": -470.0, "mean": -710.0}}}, "no_result": {"HSE06": "It has a gap, or at least no Fermi surface that could be resolved at 0 K."}, "its_mean_for_equal_paths": {"sign": "All 4 methods with a value have it negative, though they share that assumption.", "range_across_methods_1e-10_m3_C": 118.0, "as_percent_of_their_mean_size": 91.0}, "from_that_mean": {"r²SCAN": {"sign": "as of electrons", "Hall_density_1e22_per_cm3": 0.048, "Hall_density_per_atom": 0.00716, "Hall_mobility_for_each_nm_of_path_cm2_V_s": 2.87}, "PBEsol": {"sign": "as of electrons", "Hall_density_1e22_per_cm3": 0.0915, "Hall_density_per_atom": 0.0136, "Hall_mobility_for_each_nm_of_path_cm2_V_s": 1.64}, "LAK": {"sign": "as of electrons", "Hall_density_1e22_per_cm3": 0.0335, "Hall_density_per_atom": 0.00499, "Hall_mobility_for_each_nm_of_path_cm2_V_s": 3.79}, "r²SCAN with spin–orbit coupling": {"sign": "as of electrons", "Hall_density_1e22_per_cm3": 0.0477, "Hall_density_per_atom": 0.00712, "Hall_mobility_for_each_nm_of_path_cm2_V_s": 2.87}}, "by_band_in_r²SCAN_for_equal_paths": {"about": "The bands near the Fermi level, upwards in energy, but for those with next to no part. Two that a screw axis sticks together on a face of the zone count as one.", "bands": [{"percent_of_the_conductivity": 43.4, "part_of_the_mean_Hall_coefficient_1e-10_m3_C": 293.0}, {"percent_of_the_conductivity": 45.0, "part_of_the_mean_Hall_coefficient_1e-10_m3_C": -281.0}, {"percent_of_the_conductivity": 11.5, "part_of_the_mean_Hall_coefficient_1e-10_m3_C": -142.0}]}, "magnetoresistance": {"about": "The rise of the resistivity in a field, in % and to no finer than 0.001, for equal paths. It depends only on the field times the path. A mean is over fields and currents along x, y and z. These values have no lab check.", "transverse_mean": {"r²SCAN": {"100 T nm": 3.8, "1000 T nm": 190.0}, "PBEsol": {"100 T nm": 3.8, "1000 T nm": 170.0}, "LAK": {"100 T nm": 3.6, "1000 T nm": 200.0}, "r²SCAN with spin–orbit coupling": {"100 T nm": 3.6, "1000 T nm": 190.0}}, "longitudinal_mean": {"r²SCAN": {"100 T nm": 0.66, "1000 T nm": 5.2}, "PBEsol": {"100 T nm": 0.64, "1000 T nm": 5.8}, "LAK": {"100 T nm": 0.57, "1000 T nm": 4.4}, "r²SCAN with spin–orbit coupling": {"100 T nm": 0.58, "1000 T nm": 4.9}}, "in_r²SCAN_at_100_T_nm": {"field along x": {"current along x": 0.57, "current along y": 3.1, "current along z": 3.5}, "field along y": {"current along x": 4.0, "current along y": 0.66, "current along z": 5.6}, "field along z": {"current along x": 2.8, "current along y": 3.6, "current along z": 0.76}}}, "Fermi_surface": {"r²SCAN": {"rho_lambda_1e-16_ohm_m2": {"xx": 376.0, "xz": -33.7, "yy": 655.0, "zx": -33.7, "zz": 418.0, "mean": 454.0}, "mean_speed_1e5_m_s": 2.47, "ballistic_conductance_1e15_S_m2": {"(001)": 0.0176, "(100)": 0.0191, "(010)": 0.0131, "(110)": 0.014, "(101)": 0.019, "(011)": 0.0138, "(111)": 0.0144}}, "PBEsol": {"rho_lambda_1e-16_ohm_m2": {"xx": 337.0, "xz": -30.5, "yy": 559.0, "zx": -30.5, "zz": 416.0, "mean": 417.0}, "mean_speed_1e5_m_s": 2.25, "ballistic_conductance_1e15_S_m2": {"(001)": 0.0182, "(100)": 0.0212, "(010)": 0.015, "(110)": 0.0159, "(101)": 0.0204, "(011)": 0.0154, "(111)": 0.016}}, "LAK": {"rho_lambda_1e-16_ohm_m2": {"xx": 411.0, "xz": -42.7, "yy": 727.0, "zx": -42.7, "zz": 445.0, "mean": 492.0}, "mean_speed_1e5_m_s": 2.63, "ballistic_conductance_1e15_S_m2": {"(001)": 0.0164, "(100)": 0.0176, "(010)": 0.0117, "(110)": 0.0127, "(101)": 0.0176, "(011)": 0.0125, "(111)": 0.0136}}, "r²SCAN with spin–orbit coupling": {"rho_lambda_1e-16_ohm_m2": {"xx": 378.0, "xz": -33.6, "yy": 657.0, "zx": -33.6, "zz": 420.0, "mean": 456.0}, "mean_speed_1e5_m_s": 2.46, "ballistic_conductance_1e15_S_m2": {"(001)": 0.0175, "(100)": 0.0191, "(010)": 0.0131, "(110)": 0.0139, "(101)": 0.0189, "(011)": 0.0138, "(111)": 0.0143}}}, "at_0_K": {"Hall_coefficient_1e-10_m3_C": {"r²SCAN": {"equal_mean_free_paths": {"xx": -23.0, "xz": 200.0, "yy": -128.0, "zx": 163.0, "zz": 271.0, "mean": 40.0}, "equal_relaxation_times": {"xx": -1100.0, "xz": 27.4, "yy": -1450.0, "zx": -42.8, "zz": -661.0, "mean": -1070.0}}, "PBEsol": {"equal_mean_free_paths": {"xx": 92.2, "xz": 157.0, "yy": -49.2, "zx": 122.0, "zz": 237.0, "mean": 93.3}, "equal_relaxation_times": {"xx": -312.0, "xz": 186.0, "yy": -776.0, "zx": 162.0, "zz": -464.0, "mean": -518.0}}, "LAK": {"equal_mean_free_paths": {"xx": -76.2, "xz": 276.0, "yy": -162.0, "zx": 222.0, "zz": 306.0, "mean": 22.5}, "equal_relaxation_times": {"xx": -1590.0, "xz": 116.0, "yy": -1530.0, "zx": 15.1, "zz": -1090.0, "mean": -1400.0}}, "HSE06": "It has a gap, or at least no Fermi surface that could be resolved at 0 K.", "r²SCAN with spin–orbit coupling": {"equal_mean_free_paths": {"xx": -22.7, "xz": 200.0, "yy": -121.0, "zx": 166.0, "zz": 269.0, "mean": 41.8}, "equal_relaxation_times": {"xx": -1120.0, "xz": 54.6, "yy": -1460.0, "zx": -11.3, "zz": -689.0, "mean": -1090.0}}}, "largest_change_of_a_component_with_finer_meshes_and_sheets_in_r²SCAN": {"equal_mean_free_paths": {"1e-10_m3_C": 1.0, "percent_of_the_largest_component": 0.4}, "equal_relaxation_times": {"1e-10_m3_C": 3.1, "percent_of_the_largest_component": 0.2}}}, "copper_calculated_likewise": {"Hall_coefficient_at_295_K_1e-10_m3_C": {"with_the_phonons'_scattering": {"r²SCAN": -0.399, "PBEsol": -0.389, "RPBE": -0.477}, "equal_mean_free_paths": {"r²SCAN": -0.357, "PBEsol": -0.358, "LAK": -0.35, "HSE06": -0.375}, "equal_relaxation_times": {"r²SCAN": -0.452, "PBEsol": -0.453, "LAK": -0.444, "HSE06": -0.472}}, "transverse_magnetoresistance_at_100_T_nm_percent": {"r²SCAN": 0.027, "PBEsol": 0.027, "LAK": 0.027, "HSE06": 0.028}}, "structure_in_r²SCAN": {"conventional_cell": {"lengths_A": [9.175, 3.6323, 10.0286], "angles_deg": [90.0, 100.9, 90.0]}, "primitive_vectors_A": [[4.5875, -1.8162, 0.0], [4.5875, 1.8162, 0.0], [-1.8962, 0.0, 9.8477]], "fractional_sites": [["Al", 0.2723, 0.2723, 0.9098], ["Al", 0.7277, 0.7277, 0.0902], ["Al", 0.4605, 0.4605, 0.1795], ["Al", 0.5395, 0.5395, 0.8205], ["Al", 0.1865, 0.1865, 0.2777], ["Al", 0.8135, 0.8135, 0.7223], ["Al", 0.3681, 0.3681, 0.5418], ["Al", 0.6319, 0.6319, 0.4582], ["Mo", 0.0, 0.0, 0.0], ["Mo", 0.0947, 0.0947, 0.6595], ["Mo", 0.9053, 0.9053, 0.3405]]}, "notes_on_the_results": {"doubts": ["In r²SCAN, PBEsol, LAK and r²SCAN with spin–orbit coupling its Fermi surface is small, so a slight shift of its bands or slight doping could change these values greatly.", "It has a gap, or nearly one, in HSE06, so it may be no metal. A hybrid's coarse mesh can open a false gap.", "For a field along at least one axis, the Hall coefficient's sign depends on the scattering.", "In r²SCAN its bands' parts of the mean Hall coefficient for equal paths nearly cancel, so unequal scattering could change even its sign."]}, "run_times": ["r²SCAN relaxation of the crystal, with a search for lower electronic states, in our DFT code (11 atoms): 291 s on 16 vCPUs (AMD EPYC).", "r²SCAN Fermi sheets at 295 K, with their orbits in a magnetic field, in our DFT code (11 atoms): 46 s on 16 vCPUs (AMD EPYC).", "r²SCAN Fermi sheets at 0 K, with their orbits in a magnetic field, in our DFT code, 2 runs (11 atoms): 90 to 193 s each on 16 vCPUs (Intel Xeon).", "PBEsol Fermi sheets at 295 K, with their orbits in a magnetic field, in our DFT code (11 atoms): 138 s on 16 vCPUs (Intel Xeon).", "PBEsol Fermi sheets at 0 K, with their orbits in a magnetic field, in our DFT code (11 atoms): 28 s on 16 vCPUs (Intel Xeon).", "LAK Fermi sheets at 295 K, with their orbits in a magnetic field, in our DFT code (11 atoms): 170 s on 16 vCPUs (Intel Xeon).", "LAK Fermi sheets at 0 K, with their orbits in a magnetic field, in our DFT code (11 atoms): 32 s on 16 vCPUs (AMD EPYC).", "HSE06 Fermi sheets at 295 K, with their orbits in a magnetic field, in our DFT code (11 atoms): 240 s on 16 vCPUs (Intel Xeon).", "HSE06 Fermi sheets at 0 K, with their orbits in a magnetic field, in our DFT code (11 atoms): 61 s on 16 vCPUs (AMD EPYC).", "r²SCAN with spin–orbit coupling Fermi sheets at 295 K, with their orbits in a magnetic field, in our DFT code (11 atoms): 211 s on 16 vCPUs (Intel Xeon).", "r²SCAN with spin–orbit coupling Fermi sheets at 0 K, with their orbits in a magnetic field, in our DFT code (11 atoms): 112 s on 16 vCPUs (AMD EPYC)."]}